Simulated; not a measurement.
{"formula": "GaTiV2O6", "space_group": "R3", "property": "band gap", "method": {"name": "HSE06, without phonons or spin–orbit coupling", "program": "dft", "known_error": "In our tests on seven magnetic oxides of Ti or V, HSE06's gap was 0.9 to 2.2 eV wider than the measured one."}, "notes": ["Whether the gap is direct is judged in the zone of the magnetic cell, which is twice as large as the crystal's primitive cell and folds its bands.", "HSE06 can hold up moments and open a false gap in a compound that is really a metal, as many with one d electron or a mixed valence are.", "The remaining notes are on the crystal's structure and ground state.", "r²SCAN+U can choose the wrong magnetic order, or give one to a crystal that really has none."], "structure": {"cell": {"a": 5.056, "c": 13.846}, "sites": [["Ga", "3a", 0, 0, 0], ["Ti", "3a", 0, 0, 0.4986], ["V", "3a", 0, 0, 0.2951], ["V", "3a", 0, 0, 0.7943], ["O", "9b", 0.0275, 0.6794, 0.5624], ["O", "9b", 0.0431, 0.3583, 0.0597]], "relaxed_in": "r²SCAN+U (U = 1.4 eV on Ti and 1 eV on V)", "starting_structure": "a calculated one from the Alexandria database"}, "values": {"band_gap_eV": 1.29, "gap_type": "indirect, but nearly direct", "least_direct_gap_eV": 1.31, "sizes_of_the_largest_moments_within_atomic_spheres_μB": {"V": 2.04}}, "ground_state": {"method": "r²SCAN+U", "program": "dft", "energy_above_hull_meV_per_atom": 62, "band_gap_eV": 0.52, "magnetic_order": "antiferromagnetic"}, "run_times": {"this_property": ["HSE06 single point (20 atoms, 32 k-points, spin-polarised): 23 s on 16 vCPUs (AMD EPYC)."]}}